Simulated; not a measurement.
{"material": "HfO2 with Sr on 3.12% of the cation sites and compensating vacancies on 1.56% of the O sites, as a (111) film at +3% biaxial strain", "wanted": "its permittivity, stiffness and piezoelectric constants", "series": ["Fluorite oxides with 1 Sr on cation sites and 1 anion vacancy, in a cell of 32 formula units, as a (111) film at +3% strain: the host changes", "HfO2 with 1 Sr on cation sites and 1 anion vacancy, in a cell of 32 formula units, as a (111) film: the strain changes", "HfO2 with 1 X on cation sites and 1 anion vacancy, in a cell of 32 formula units, as a (111) film at +3% strain: the element X changes"], "method": "Plane-wave PAW DFT in our DFT code, at 0 K, in a neutral periodic cell of 32 formula units, Hf31SrO63, with a smooth cutoff centred at 570 eV (510 in HSE06). Structures were searched with the learned potential PET-MAD, and relaxed on the forces of r²SCAN+rVV10. The cations are in one fixed quasi-random arrangement. Vacancies and guest anions are on the lowest sites that a search of each stress-free phase found. The search for the tetragonal phase leans against forms in which Hf and Zr lose their eighth bond, so such a form can lie lower. The film is a bulk cell with no surfaces, whose plane is held at this strain from the same composition's stress-free polar phase (positive is tensile). It can stretch and shear out of that plane. The other phases are clamped to that plane, each in the lowest of the orientations that fit it best. One that wasn't found may last in an orientation that fits less well. Values in r²SCAN, PBEsol and LDA are each relaxed again in that functional, on its own lattice. Gaps are between the last filled and the first empty level on four k-points that include Γ, after a search for lower electronic states, and HSE06's are on the r²SCAN+rVV10 structures. Optical permittivities and Born charges are by perturbation theory, on k-points that our DFT code refines. The ions' harmonic response, the stiffness and the Berry phases are by finite differences on the k-point (¼, ¼, ¼).", "definitions": "Permittivities are relative and at fixed strain, stiffnesses are at fixed field, and piezoelectric constants are the proper ones. All are those of one domain, with no part from moving walls, hopping defects or a change of phase. Axes 1, 2 and 3 are x, y and z, which lie along or near each cell's a, b and c. In the polar phase a is the long axis, and c points along the polarisation as counted from the fluorite structure. The tetragonal phase has a cell like the fluorite's, and its fourfold axis is that of its largest shift, which is usually a. d33f is along the normal of the film, with the plane across it clamped. A mean is a third of the trace. Stiffnesses are the slopes of the stress in the strained state, and C13 is that of σ3. The effective polar frequency is that at which one vibration with all the Born charges' strength would give the ions' part of the permittivity. The shifts are means along axis 3, for a field or a strain along it, and linearity is tested only there. Coordinations are Hoppe's effective ones.", "known_errors": ["Mean errors of r²SCAN+rVV10 against measurements at room temperature, with marks that were set beforehand: monoclinic and polar fluorites' static permittivity, 17% on 4 values (mark 25%); bulk yttria-stabilised zirconia's static permittivity, 21% on 4 values (mark 20%) and 44% on 1 change with doping, which misses; doped tetragonal and cubic films' static permittivity, 41% on 6 values (mark 25%), which misses; yttria-stabilised zirconia's optical permittivity, 9% on 1 value (mark 10%).", "For HfO2 and its alloys alone, the sizes were off by these amounts: static permittivity −31 to +145% (8 values).", "For ZrO2 and its alloys alone, the sizes were off by these amounts: static permittivity −11 to +27% (6 values); optical permittivity +9% (1 value).", "Laboratories differ by up to about half on these permittivities. Stiffnesses, piezoelectric constants, strained films and uncompensated vacancies weren't checked against measurements.", "Against denser k-meshes, in one or two doped cells, the semilocal permittivities, stiffnesses and e33 moved by 0.2% at most, and the shears' e by under 2%, but the one k-point splits tetragonal HfO2's two equal principal values by up to 6%.", "In 16 polar cells VASP, along our DFT code's patterns of shifts, differed on average by 2.9% in the ions' part of ε33, 3.7% in e33 and 0.6% in C33.", "In 3 doped hafnias, the standard deviation between two or three quasi-random arrangements was 0 to 2% in the monoclinic phase's mean static permittivity, 1 to 5% in the polar one's, 18 to 39% in the tetragonal one's and 7 to 43% in e33.", "In 5 doped zirconias, the standard deviation between two or three quasi-random arrangements was 0 to 1% in the monoclinic phase's mean static permittivity, 1 to 10% in the polar one's, 2 to 7% in the tetragonal one's and 3 to 32% in e33."], "doubts": ["Some of these results are doubtful; see the notes after them."], "phases": {"polar orthorhombic (Pca2₁)": {"mean_static_permittivity": {"r²SCAN+rVV10": 25.8, "r²SCAN": 28.0, "PBEsol": 27.7, "LDA": 26.1}, "static_permittivity_normal_to_the_film": {"r²SCAN+rVV10": 23.5, "r²SCAN": 25.0, "PBEsol": 25.2, "LDA": 25.6}, "static_permittivity_11_22_33": {"r²SCAN+rVV10": [21.2, 27.1, 29.0], "r²SCAN": [21.2, 29.1, 33.6], "PBEsol": [22.8, 29.5, 30.7], "LDA": [22.1, 27.6, 28.5]}, "mean_optical_permittivity": {"r²SCAN+rVV10": 4.65, "r²SCAN": 4.61, "PBEsol": 5.05, "LDA": 5.08}, "e33_C_per_m2": {"r²SCAN+rVV10": -1.76, "r²SCAN": -2.96, "PBEsol": -1.72, "LDA": -1.36}, "e31_C_per_m2": {"r²SCAN+rVV10": -3.32, "r²SCAN": -5.84, "PBEsol": -3.31, "LDA": -1.72}, "e32_C_per_m2": {"r²SCAN+rVV10": -2.13, "r²SCAN": -3.08, "PBEsol": -2.12, "LDA": -1.82}, "e15_C_per_m2": {"r²SCAN+rVV10": -0.64, "r²SCAN": -0.89, "PBEsol": -0.66, "LDA": -0.27}, "e24_C_per_m2": {"r²SCAN+rVV10": 0.5, "r²SCAN": 0.28, "PBEsol": 0.54, "LDA": 0.85}, "d33f_pm_per_V": {"r²SCAN+rVV10": 0.36, "r²SCAN": -2.58, "PBEsol": 0.79, "LDA": 4.31}, "C11_C22_C33_GPa": {"r²SCAN+rVV10": [219, 358, 360], "r²SCAN": [58, 325, 312], "PBEsol": [207, 341, 343], "LDA": [285, 371, 375]}, "C23_C13_C12_GPa": {"r²SCAN+rVV10": [100, 47, 77], "r²SCAN": [66, -38, 5], "PBEsol": [97, 47, 73], "LDA": [115, 88, 116]}, "C44_C55_C66_GPa": {"r²SCAN+rVV10": [76, 46, 90], "r²SCAN": [72, 18, 83], "PBEsol": [69, 39, 83], "LDA": [71, 53, 89]}, "gap_eV": {"r²SCAN+rVV10": 4.22, "r²SCAN": 4.3, "PBEsol": 3.74, "LDA": 3.71, "HSE06": 5.34}, "lattice_constants_A": {"r²SCAN+rVV10": [5.313, 5.087, 5.115], "r²SCAN": [5.341, 5.099, 5.129], "PBEsol": [5.309, 5.087, 5.112], "LDA": [5.253, 5.047, 5.068]}, "what_explains_them_in_r²SCAN+rVV10": {"angles_deg": [92.2, 92.1, 91.9], "volume_per_cation_site_A3": 34.5, "density_g_per_cm3": 9.972, "by_element": {"Sr": {"coordination": 6.3, "bond_A": 2.458, "bader_charge_e": 1.59, "mean_born_charge_e": 2.62, "shift_against_O_pm_per_MV_per_cm": 1.03, "shift_against_O_pm_per_percent_of_strain": -2.32}, "Hf": {"coordination": 6.4, "bond_A": 2.136, "bader_charge_e": 2.73, "mean_born_charge_e": 5.17, "shift_against_O_pm_per_MV_per_cm": 1.06, "shift_against_O_pm_per_percent_of_strain": -1.2}, "O": {"coordination": 3.3, "bond_A": 2.139, "bader_charge_e": -1.37, "mean_born_charge_e": -2.58}}, "mean_stress_in_the_plane_GPa": 8.7, "anions'_mean_polar_shift_A": 0.241, "vacancies'_and_guest_anions'_sites": [{"what": "anion vacancy", "bonded_sites": ["Hf", "Hf", "Sr"], "nearest_dopant_A": 2.0}], "effective_polar_frequency_per_cm": 265, "ions'_part_of_the_permittivity_33": {"linear": 24.4, "between fields of ±1 MV/cm": 24.5}, "with_the_ions_clamped": {"e33_C_per_m2": 0.55, "C33_GPa": 420}, "ions'_part_of_e33_C_per_m2": {"linear": -2.31, "between strains of ±0.5%": -2.33}}}, "tetragonal (P4₂/nmc)": {"orientation": "It has its fourfold axis at about 55° to the film's normal.", "mean_static_permittivity": {"r²SCAN+rVV10": 25.0, "r²SCAN": 25.5, "PBEsol": 26.4, "LDA": 25.5}, "static_permittivity_normal_to_the_film": {"r²SCAN+rVV10": 21.2, "r²SCAN": 21.6, "PBEsol": 22.4, "LDA": 21.6}, "static_permittivity's_principal_values": {"r²SCAN+rVV10": [20.2, 25.1, 29.7], "r²SCAN": [20.6, 26.0, 30.1], "PBEsol": [21.5, 26.8, 31.0], "LDA": [20.7, 25.6, 30.2]}, "mean_optical_permittivity": {"r²SCAN+rVV10": 4.65, "r²SCAN": 4.63, "PBEsol": 5.05, "LDA": 5.08}, "gap_eV": {"r²SCAN+rVV10": 4.64, "r²SCAN": 4.66, "PBEsol": 4.08, "LDA": 4.06, "HSE06": 5.81}, "lattice_constants_A": {"r²SCAN+rVV10": [5.141, 5.128, 5.208], "r²SCAN": [5.153, 5.144, 5.225], "PBEsol": [5.139, 5.127, 5.202], "LDA": [5.099, 5.081, 5.152]}, "share_of_Hf_and_Zr_with_eight_bonds_of_those_that_vacancies_allow": {"r²SCAN+rVV10": 0.15, "r²SCAN": 0.07, "PBEsol": 0.11, "LDA": 0.15}, "what_explains_them_in_r²SCAN+rVV10": {"angles_deg": [90.6, 93.0, 93.5], "volume_per_cation_site_A3": 34.21, "density_g_per_cm3": 10.055, "by_element": {"Sr": {"coordination": 7.7, "bond_A": 2.548, "bader_charge_e": 1.61, "mean_born_charge_e": 2.61, "shift_against_O_pm_per_MV_per_cm": 0.88}, "Hf": {"coordination": 6.5, "bond_A": 2.137, "bader_charge_e": 2.73, "mean_born_charge_e": 5.16, "shift_against_O_pm_per_MV_per_cm": 0.68}, "O": {"coordination": 3.3, "bond_A": 2.142, "bader_charge_e": -1.37, "mean_born_charge_e": -2.58}}, "mean_stress_in_the_plane_GPa": 6.5, "anions'_mean_tetragonal_shift_along_a_b_c_A": [0.01, 0.0, 0.26], "vacancies'_and_guest_anions'_sites": [{"what": "anion vacancy", "bonded_sites": ["Hf", "Hf", "Hf", "Sr"], "nearest_dopant_A": 2.1}], "effective_polar_frequency_per_cm": 269, "ions'_part_of_the_permittivity_33": {"linear": 17.1, "between fields of ±1 MV/cm": 17.1}}}, "monoclinic (P2₁/c)": {"orientation": "It has its long axis (when stress-free) at about 55° to the film's normal, its twofold axis at about 55° to the film's normal and the normal within its obtuse angle.", "mean_static_permittivity": {"r²SCAN+rVV10": 18.5, "r²SCAN": 18.9, "PBEsol": 19.5, "LDA": 18.6}, "static_permittivity_normal_to_the_film": {"r²SCAN+rVV10": 19.1, "r²SCAN": 19.5, "PBEsol": 20.0, "LDA": 19.0}, "static_permittivity's_principal_values": {"r²SCAN+rVV10": [15.3, 19.4, 20.7], "r²SCAN": [15.5, 19.9, 21.5], "PBEsol": [15.9, 20.5, 22.0], "LDA": [15.3, 19.6, 20.8]}, "mean_optical_permittivity": {"r²SCAN+rVV10": 4.64, "r²SCAN": 4.6, "PBEsol": 5.02, "LDA": 5.05}, "gap_eV": {"r²SCAN+rVV10": 4.2, "r²SCAN": 4.29, "PBEsol": 3.71, "LDA": 3.64, "HSE06": 5.31}, "lattice_constants_A": {"r²SCAN+rVV10": [5.144, 5.327, 4.97], "r²SCAN": [5.166, 5.336, 4.986], "PBEsol": [5.142, 5.329, 4.966], "LDA": [5.09, 5.29, 4.922]}, "what_explains_them_in_r²SCAN+rVV10": {"angles_deg": [91.0, 95.9, 91.1], "volume_per_cation_site_A3": 33.86, "density_g_per_cm3": 10.16, "by_element": {"Sr": {"coordination": 5.8, "bond_A": 2.413, "bader_charge_e": 1.59, "mean_born_charge_e": 2.68, "shift_against_O_pm_per_MV_per_cm": 0.77}, "Hf": {"coordination": 6.6, "bond_A": 2.126, "bader_charge_e": 2.72, "mean_born_charge_e": 5.12, "shift_against_O_pm_per_MV_per_cm": 0.55}, "O": {"coordination": 3.3, "bond_A": 2.126, "bader_charge_e": -1.36, "mean_born_charge_e": -2.56}}, "mean_stress_in_the_plane_GPa": 0.5, "vacancies'_and_guest_anions'_sites": [{"what": "anion vacancy", "bonded_sites": ["Hf", "Hf", "Sr"], "nearest_dopant_A": 2.0}], "effective_polar_frequency_per_cm": 330, "ions'_part_of_the_permittivity_33": {"linear": 14.7, "between fields of ±1 MV/cm": 14.8}}}}, "changes": {"from": "HfO2 with Sr on 3.12% of the cation sites and compensating vacancies on 1.56% of the O sites, as a (111) film at 0% biaxial strain", "the polar phase's static permittivity normal to the film": {"r²SCAN+rVV10": 2.1, "r²SCAN": 2.9, "PBEsol": 2.5, "LDA": 4.1, "methods_agree_on_the_sign": "yes"}, "the polar phase's e33, in C/m²": {"r²SCAN+rVV10": -0.36, "r²SCAN": -1.69, "PBEsol": -0.4, "LDA": 0.11, "methods_agree_on_the_sign": "no"}, "the polar phase's d33 with its plane clamped, in pm/V": {"r²SCAN+rVV10": 2.63, "r²SCAN": -0.01, "PBEsol": 3.05, "LDA": 6.19, "methods_agree_on_the_sign": "too close to tell"}}, "r²SCAN+rVV10_structure_of_the_polar_phase": {"cell_A": [[10.623, -0.175, -0.21], [-0.178, 10.171, -0.21], [-0.178, -0.175, 10.227]], "fractional_positions": {"Sr": "0.0030 0.0094 0.0057", "Hf": "0.9812 0.9873 0.5020; 0.0134 0.7595 0.7519; 0.0145 0.7536 0.2437; 0.9790 0.4878 0.9939; 0.9797 0.4949 0.5052; 0.0151 0.2594 0.7423; 0.0026 0.2681 0.2664; 0.7685 0.9934 0.7519; 0.7670 0.9946 0.2523; 0.7402 0.7630 0.0020; 0.7327 0.7591 0.5016; 0.7626 0.4948 0.7505; 0.7665 0.4986 0.2485; 0.7305 0.2570 0.0012; 0.7304 0.2537 0.5016; 0.4874 0.9843 0.9997; 0.4812 0.9863 0.5015; 0.5165 0.7556 0.7475; 0.5141 0.7549 0.2473; 0.4886 0.4921 0.9991; 0.4821 0.4881 0.4975; 0.5133 0.2543 0.7462; 0.5136 0.2550 0.2487; 0.2652 0.9874 0.7552; 0.2640 0.9925 0.2549; 0.2380 0.7532 0.0004; 0.2309 0.7569 0.5005; 0.2688 0.4984 0.7453; 0.2645 0.4911 0.2464; 0.2509 0.2620 0.9893; 0.2338 0.2537 0.4999", "O": "0.8604 0.8557 0.8710; 0.8853 0.8584 0.6270; 0.8550 0.8624 0.3809; 0.8794 0.8505 0.1355; 0.9318 0.5931 0.8267; 0.8169 0.5946 0.5756; 0.9310 0.5955 0.3313; 0.8185 0.5933 0.0740; 0.8532 0.3602 0.8756; 0.8848 0.3605 0.6256; 0.8577 0.3584 0.3754; 0.8915 0.3646 0.1282; 0.9232 0.1059 0.8080; 0.8140 0.0905 0.5675; 0.9331 0.0943 0.3277; 0.8158 0.1119 0.0921; 0.6134 0.8924 0.8773; 0.6335 0.8921 0.6254; 0.6069 0.8901 0.3767; 0.6360 0.8963 0.1241; 0.6801 0.6564 0.8230; 0.5685 0.6559 0.5731; 0.6795 0.6571 0.3228; 0.5717 0.6591 0.0750; 0.6086 0.3920 0.8741; 0.6343 0.3907 0.6247; 0.6089 0.3918 0.3761; 0.6378 0.3924 0.1247; 0.6743 0.1535 0.8263; 0.5679 0.1552 0.5752; 0.6761 0.1562 0.3248; 0.5608 0.1578 0.0743; 0.3668 0.8542 0.8759; 0.3840 0.8591 0.6281; 0.3571 0.8571 0.3768; 0.3907 0.8611 0.1263; 0.4342 0.5958 0.8279; 0.3196 0.5953 0.5757; 0.4299 0.5914 0.3235; 0.3192 0.5871 0.0745; 0.3631 0.3613 0.8674; 0.3871 0.3578 0.6207; 0.3548 0.3579 0.3702; 0.3923 0.3596 0.1210; 0.4250 0.0982 0.8343; 0.3172 0.0939 0.5780; 0.4288 0.0952 0.3290; 0.2940 0.0925 0.0777; 0.1284 0.8796 0.8707; 0.1325 0.8954 0.6237; 0.1070 0.8875 0.3776; 0.1470 0.8716 0.1350; 0.1792 0.6477 0.8263; 0.0702 0.6580 0.5792; 0.1817 0.6499 0.3275; 0.0761 0.6408 0.0811; 0.1118 0.3869 0.8817; 0.1373 0.3924 0.6258; 0.1075 0.3963 0.3807; 0.1366 0.3454 0.1287; 0.1723 0.1484 0.8324; 0.0687 0.1600 0.5709; 0.1720 0.1535 0.3216"}}, "notes_on_the_results": {"doubts": ["The methods disagree widely on the polar phase's e33, in C/m²: from -2.96 to -1.36.", "In every method the tetragonal cell has distorted with the cell's own period, and only 7 to 15% of the Hf and Zr that could have eight bonds keep them. That can halve its permittivity."]}, "run_times": ["one phase's search with PET-MAD, and its r²SCAN+rVV10 relaxations in our DFT code, 6 runs (95 atoms): 542 to 3,605 s each on 4 vCPUs (AMD EPYC).", "one phase's r²SCAN+rVV10 relaxations in our DFT code as a clamped film, with starts and steps from PET-MAD, 3 runs (95 atoms): 302 to 397 s each on 8 vCPUs (AMD EPYC, Intel Xeon).", "r²SCAN+rVV10 relaxations and responses to fields and strains, for 3 phases, in our DFT code (95 atoms): 3,602 s on 16 vCPUs (AMD EPYC).", "the phases relaxed again in r²SCAN, in our DFT code, with steps from PET-MAD (95 atoms): 392 s on 8 vCPUs (Intel Xeon).", "r²SCAN relaxations and responses to fields and strains, for 3 phases, in our DFT code (95 atoms): 1,718 s on 16 vCPUs (AMD EPYC).", "the phases relaxed again in PBEsol, in our DFT code, with steps from PET-MAD (95 atoms): 688 s on 8 vCPUs (Intel Xeon).", "PBEsol relaxations and responses to fields and strains, for 3 phases, in our DFT code (95 atoms): 1,869 s on 16 vCPUs (Intel Xeon).", "the phases relaxed again in LDA, in our DFT code, with steps from PET-MAD (95 atoms): 201 s on 8 vCPUs (AMD EPYC).", "LDA relaxations and responses to fields and strains, for 3 phases, in our DFT code (95 atoms): 1,009 s on 16 vCPUs (AMD EPYC).", "HSE06 single points in our DFT code, with a search for lower electronic states (95 atoms): 1,889 s on 16 vCPUs (Intel Xeon)."]}